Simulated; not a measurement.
{"formula": "Tl4La3PuS8", "space_group": "R-3m", "property": "magnetic ordering temperature, exchange couplings and magnons", "method": {"name": "r²SCAN+rVV10 fit to collinear orders' energies, with a classical Monte Carlo", "program": "The DFT code and UppASD 6.0.2", "known_error": "Our tests had too few crystals with such spins to give its error."}, "notes": ["These values belong to the calculated collinear order, which may well not be the real one, and another order would have others.", "The couplings are from the energies of collinear orders, with the relaxed crystal held. 6 runs were made, in cells of up to 32 atoms. The k-meshes have 24 to 25 points.", "The Curie–Weiss temperature is much rougher than an ordering temperature, and can have the wrong sign where couplings compete.", "With the same couplings, quantum spins S would have mean-field and Curie–Weiss temperatures (S + 1)/S times as large as these classical ones.", "The remaining notes are on the crystal's structure and ground state.", "A partly filled 5f shell has several states in r²SCAN, and a calculation can end in one that is up to 0.1 eV per atom above the lowest, with another gap and another ranking of the magnetic orders.", "r²SCAN puts the filled 5f levels of plutonium too high and the empty ones too low, so the real gap may be much wider than r²SCAN's.", "With spin–orbit coupling a gap in r²SCAN+rVV10 is usually too narrow, so it needn't be nearer the real one than the gap without.", "r²SCAN+rVV10 can choose the wrong magnetic order, or give one to a crystal that really has none."], "caution": "Some of these results are doubtful; see the notes after them.", "structure": {"cell": {"a": 8.438, "c": 22.083}, "sites": [["Tl", "3a", 0, 0, 0], ["Tl", "9e", 0.5, 0, 0], ["La", "9d", 0.5, 0, 0.5], ["Pu", "3b", 0, 0, 0.5], ["S", "6c", 0, 0, 0.2365], ["S", "18h", 0.163, 0.837, 0.5686]], "relaxed_in": "r²SCAN+rVV10", "starting_structure": "a calculated one from the Alexandria database"}, "values": {"neel_temperature_K": null}, "ground_state": {"method": "r²SCAN+rVV10", "program": "dft", "energy_above_hull_meV_per_atom": 10, "magnetic_order": "antiferromagnetic"}, "notes_on_the_results": {"notes": ["Because of the f moments of Pu, none of the figures below is given as a value.", "They are fitted to E = −Σ J e·e over pairs of unit vectors, so a positive J favours parallel spins. There are 2 couplings, out to 8.8 Å, which take in those of longer bonds. The fit misses the energies by 0.06 meV per spin, where those energies span 2.4 meV per spin. So large a misfit could hide weak couplings that matter, so the results are rough. The spins are Pu 5.0 μB, by the orders' net moments. Spin–orbit coupling is left out, and the functional describes the f moments of Pu badly, so what follows may be far from the truth.", "The chief couplings in meV, each with the first atom's number of such neighbours and how their spins lie: Pu–Pu −0.37 (6 at 8.44 Å, 67% opposed), +0.24 (6 at 8.83 Å, 33% opposed).", "All of one atom's couplings add up to: Pu +1.21 meV. In such a sum each counts as positive where it favours this order. In the model, parallel spins lie 0.99 meV per spin above this order, with the structure held.", "Cooled in UppASD, the model ends in a spiral or canted state, 0.02 meV per spin below this order. That gain is 3.5% of the cooled state's energy. In that state the Pu–Pu pairs at 8.44 Å that are parallel in this order have a mean cosine of +0.31, and the Pu–Pu pairs at 8.44 Å that are opposed in this order have a mean cosine of −0.81. The gain is under twice what the fit misses its own energies by, so it doesn't show which state is really lower.", "In a classical Monte Carlo (UppASD) the cooled state orders at 1.6 K, against 4.8 K in mean field. That state isn't the collinear order that was calculated. In one direction the order has next to no stiffness, so the Monte Carlo's figure depends much on the shape of the sample that was simulated, and isn't given as a value. The Curie–Weiss temperature is −3.0 K for these classical spins.", "The remaining notes are on the crystal's structure and ground state.", "The ground state's moments on plutonium are the spins alone, without the orbital moments that spin–orbit coupling brings. The real moments on plutonium, and their order, may be quite different, or they may vanish.", "The ground state's band edges weren't searched for again with spin–orbit coupling, so its gap with that may be too wide."]}, "run_times": {"this_property": ["r²SCAN+rVV10 single point, 6 runs (32 atoms, spin-polarised): from 48 s to 2.6 min (both of those: 24 k-points) on 16 vCPUs, summing to 11 min.", "UppASD, classical Heisenberg Monte Carlo temperature scan with the model's ground state (2 spins and 12 couplings per cell, supercells of some thousands of spins): 87 s on 16 vCPUs (AMD EPYC).", "Together these used 3.3 vCPU-hours."]}}